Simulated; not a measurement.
{"formula": "Sr6P2NBr3", "space_group": "C2/m", "property": "relaxed structure and formation energy", "method": {"name": "r²SCAN+rVV10", "program": "dft"}, "notes": ["A learned potential took the relaxation's first steps, and DFT finished it. No distortion of lower symmetry was looked for, except any that an order of spins or orbitals brings, so the crystal may be unstable against one.", "The hull is built from a list of measured and predicted phases of these elements, in the same method. Most of those were relaxed by a learned potential and then loosely by DFT, which in a few left the potential's cell as it was.", "A label such as Sr1 counts that element's sites, in the structure's order.", "Our list of phases has no other structure of this formula, so none was compared.", "The gap in r²SCAN+rVV10 is typically 20 to 30% too narrow, by our tests."], "values": {"formation_energy_eV_per_atom": -1.714, "energy_above_hull_meV_per_atom": 27, "cohesive_energy_eV_per_atom": 4.05, "band_gap_eV": 1.85, "gap_is_direct": false, "least_direct_gap_eV": 1.93, "density_g_per_cm3": 4.02, "volume_Å3_per_atom": 28.95, "magnetic_order": "none", "dimensions_of_bonding": 3, "is_polar": false, "nearest_neighbours_Å": {"Sr–N": 2.68, "Sr–P": 2.96, "Sr–Br": 3.23}, "neighbours": {"Sr1": "1 N at 2.68 Å, 2 P at 2.96 Å and 3 Br (2 at 3.24 and 1 at 3.48 Å) [SrNP₂Br₃ octahedron, angles 79 to 98°]", "Sr2": "1 N at 2.69 Å, 2 P at 2.96 and 2.97 Å and 3 Br (2 at 3.23 and 1 at 3.46 Å) [SrNP₂Br₃ octahedron, angles 79 to 98°]", "P": "6 Sr (4 at 2.96 and 2 at 2.97 Å)", "N": "6 Sr (2 at 2.68 and 4 at 2.69 Å)", "Br1": "6 Sr (4 at 3.23 and 2 at 3.48 Å)", "Br2": "6 Sr (2 at 3.23, 2 at 3.24 and 2 at 3.46 Å)"}, "shortest_distances_of_other_pairs_Å": {"Sr–Sr": 3.68}, "lowest_mixture_of_other_formulas": [{"formula": "Sr2PBr", "space_group": "R-3m", "share_of_atoms": 0.667, "formation_energy_eV_per_atom": -1.83, "structure_is_from": "Alexandria"}, {"formula": "Sr2NBr", "space_group": "R-3m", "share_of_atoms": 0.333, "formation_energy_eV_per_atom": -1.564, "structure_is_from": "the Materials Project"}], "energy_above_that_mixture_meV_per_atom": 27}, "structure": {"cell": {"a": 7.399, "b": 12.815, "c": 7.732, "beta": 108.62}, "sites": [["Sr", "4i", 0.2379, 0, 0.8019], ["Sr", "8j", 0.2188, 0.1523, 0.1995], ["P", "4g", 0, 0.3331, 0], ["N", "2a", 0, 0, 0], ["Br", "2d", 0, 0.5, 0.5], ["Br", "4h", 0, 0.1672, 0.5]], "relaxed_in": "r²SCAN+rVV10", "before_relaxation": {"source": "a calculated one from the Alexandria database", "space_group": "C2/m", "cell": {"a": 7.454, "b": 12.918, "c": 7.882, "beta": 108.34}, "sites": [["Sr", "4i", 0.2386, 0, 0.8043], ["Sr", "8j", 0.2174, 0.1519, 0.1969], ["P", "4g", 0, 0.333, 0], ["N", "2a", 0, 0, 0], ["Br", "2d", 0, 0.5, 0.5], ["Br", "4h", 0, 0.1651, 0.5]]}}, "notes_on_the_results": {"notes": ["Through its 2 P, 1 N and 3 Br, each Sr shares edges with 12 Sr, and corners with 6 Sr (Sr–N/P/Br–Sr 173 to 180°).", "The formation energy is relative to fcc Sr (ferromagnetic in r²SCAN+rVV10, unlike the real metal; the moments lower that metal by about 8 meV per Sr atom), black P (measured enthalpies usually start from red P or else from white P, which lies higher), N₂ molecules and solid Br₂.", "No moments survive from a start with parallel spins.", "The band gap is indirect, from a point near k = (0.67, 0, −0.4) to the zone-boundary point k = (0.5, 0.5, −0.5). The least direct gap lies at the zone-boundary point k = (0, 1, 0). Here k is in the reciprocal axes of the conventional cell."], "on_the_method": {"known_error": "On compounds with a large volume per atom in our tests, it missed measured formation enthalpies by 0.06 eV per atom and volumes by 1.7% on average. Its competing phases and elements may have used any of our builds. Put on one zero, their energies agreed within 0.13 meV per atom in nine of ten, but about one magnetic run in fifty ended in another state."}}, "run_times": {"relaxation_and_ground_state": ["The learned potential PET-MAD, first guess at the structure, which DFT may not use (12 atoms): 16 s on 4 vCPUs (AMD EPYC).", "r²SCAN+rVV10 single point (12 atoms, 3×3×3 k-mesh, spin-polarised): 19 s on 4 vCPUs (Intel Xeon).", "r²SCAN+rVV10 single point (12 atoms, 5×5×5 k-mesh): 13 s on 16 vCPUs (Intel Xeon).", "r²SCAN+rVV10 relaxation (12 atoms, 3×3×3 k-mesh, 5 steps): 11 s on 16 vCPUs (Intel Xeon).", "r²SCAN+rVV10 single point with band energies, 2 runs (12 atoms, 3×3×3 k-mesh): 9 s (bands at 34 k-points) and 11 s (bands at 78 k-points) on 16 vCPUs (Intel Xeon).", "r²SCAN+rVV10 single point with band energies, 2 runs (12 atoms, 3×3×3 k-mesh): 18 s (bands at 17 k-points) and 19 s (bands at 25 k-points) on 4 vCPUs (Intel Xeon).", "Together these used 17 vCPU-minutes."]}}